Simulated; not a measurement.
{"formula": "La3YAg4", "space_group": "P4/mmm", "property": "optical response and colour of a metal", "method": {"name": "r²SCAN", "program": "dft", "known_error": "In our tests on 21 metals, its reflectance near 633 nm missed the measured one by 4 percentage points in the median, but by 19 to 28 in copper, TiN and AuAl₂, and in an earlier test by 38 in VN."}, "notes": ["The spectrum is that of independent particles, without local fields or spin–orbit coupling. The free electrons' damping isn't calculated, but taken as 0.1 eV. The transitions between bands are smeared by 0.1 eV, and their lifetimes, which would smooth peaks and dips, are left out.", "A reflectance is a flat surface's at normal incidence, and the colour is that of its mirror reflection in daylight. They and ε are means over polarisations. The film is free-standing and has that mean ε, and the sunlight is AM1.5G. The sphere is far smaller than the wavelength, and a value for a range is a mean over photon energy. The dip is the lowest clear local minimum from 390 to 750 nm, and its place is only rough.", "r²SCAN puts the filled d bands of Ag too high, so any transitions from them begin too low, in a true metal by some tenths of an eV. r²SCAN misplaces the f levels of La, so the transitions from or to them are unreliable.", "The lowest plasmon is taken as the first energy at which ε₁ rises through zero with an ε₂ under 2, or under 5 if that zero is sharp. The strongest peak of energy loss can lie far higher. Over 8 eV ε₁ often grazes zero, so the plasmon can be many eV wide, and another zero could have counted. Its energy hasn't been tested against measurement."], "values": {"unscreened_plasma_energy_of_free_electrons_eV": 4.6, "least_unscreened_plasma_energy_over_polarisations_eV": 4.03, "polarisation_of_plasmon_and_onset": "across c", "lowest_plasmon_eV": 11.0, "interband_onset_eV": null, "reflectance_percent": {"450 nm": 46, "550 nm": 45, "633 nm": 52, "650 nm": 54}, "permittivity_at_633_nm": {"ε1": -3.8, "ε2": 10}, "dip_in_reflectance": {"wavelength_nm": 570, "reflectance_percent": 44}, "interband_ε2": {"0.5 eV": 44, "0.75 eV": 34, "1 eV": 26, "1.25 eV": 19, "1.5 eV": 14, "2 eV": 9.4, "3 eV": 7.2, "5 eV": 5.2}, "plasmonic_quality_−ε1/ε2_at_633_nm": 0.39, "colour_CIELAB": {"L*": 74, "a*": -1, "b*": 1, "C*": 2}, "sunlight_absorbed_by_an_opaque_piece_percent": 41, "daylight_through_a_10_nm_film_percent": 38, "width_of_hyperbolic_range_eV": 0.0, "absorption_of_a_small_sphere_in_water_um2_per_um3": {"400 to 700 nm": 28, "700 to 1350 nm": 7.4}, "mean_interband_ε2_from_800_to_2500_nm": 26}, "structure": {"cell": {"a": 3.752, "c": 15.191}, "sites": [["La", "1a", 0, 0, 0], ["La", "2g", 0, 0, 0.2569], ["Y", "1b", 0, 0, 0.5], ["Ag", "2h", 0.5, 0.5, 0.1278], ["Ag", "2h", 0.5, 0.5, 0.3912]], "relaxed_in": "r²SCAN", "starting_structure": "a calculated one from the Alexandria database"}, "ground_state": {"method": "r²SCAN", "program": "dft", "energy_above_hull_meV_per_atom": 10, "magnetic_order": "none"}, "notes_on_the_results": {"notes": ["The free electrons' plasma energy is 4.60 eV (4.9 across c and 4.0 along c). The plasmon is given for light polarised across c, where the crystal conducts best. That polarisation's ε₁ first rises through zero at 3.69 eV, but with an ε₂ of 6.2 that is too damped to count as a plasmon. The lowest zero that is sharp, or has little loss, is the plasmon at 11.00 eV.", "Up to 8 eV, the mean ε₂ of the transitions between bands has a local peak of 6.9 at 5.4 eV. For light polarised across c, the ε₂ of the transitions between bands is already over 1 at 0.3 eV, the lowest energy that is looked at, so no onset is given. A clear window, in which it stays under 1 just above the plasmon, is looked for only where the plasmon lies under 5 eV.", "Between 0.5 and 5 eV, a small sphere of it in water absorbs with its most prominent peak at 4.52 eV, where its cross-section for each volume is 68 μm² per μm³ and ε is −0.50 + 5.0i. The sphere's plasmon needs ε₁ near −3.5 and a small ε₂.", "From 5.95 eV to 6.10 eV, ε₁ is negative for one polarisation and positive for another, and that is the widest of several such stretches. But to count as hyperbolic it has to be larger in size than ε₂ in both, and no such range is 0.05 eV wide. Within that stretch it comes nearest at 6.02 eV, where ε is −0.58 + 7.1i across c and 0.46 + 6.2i along c."]}, "run_times": {"this_property": ["r²SCAN single point with independent-particle optics (8 atoms, 256 k-points, 128-point k-mesh for the optics, 163 bands, k·p interpolation between the k-points): 96 s on 4 vCPUs (AMD EPYC)."]}}